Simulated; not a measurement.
{"formula": "Y4Pt5Cu", "space_group": "C2/m", "property": "optical response and colour of a metal", "method": {"name": "r²SCAN", "program": "dft", "known_error": "In our tests on 21 metals, its reflectance near 633 nm missed the measured one by 4 percentage points in the median, but by 19 to 28 in copper, TiN and AuAl₂, and in an earlier test by 38 in VN."}, "notes": ["The spectrum is that of independent particles, without local fields or spin–orbit coupling. The free electrons' damping isn't calculated, but taken as 0.1 eV. The transitions between bands are smeared by 0.1 eV, and their lifetimes, which would smooth peaks and dips, are left out.", "A reflectance is a flat surface's at normal incidence, and the colour is that of its mirror reflection in daylight. They and ε are means over polarisations. The film is free-standing and has that mean ε, and the sunlight is AM1.5G. The sphere is far smaller than the wavelength, and a value for a range is a mean over photon energy. The dip is the lowest clear local minimum from 390 to 750 nm, and its place is only rough.", "The lowest plasmon is taken as the first energy at which ε₁ rises through zero with an ε₂ under 2, or under 5 if that zero is sharp. The strongest peak of energy loss can lie far higher. Over 8 eV ε₁ often grazes zero, so the plasmon can be many eV wide, and another zero could have counted. Its energy hasn't been tested against measurement."], "values": {"unscreened_plasma_energy_of_free_electrons_eV": 3.3, "least_unscreened_plasma_energy_over_polarisations_eV": 2.71, "polarisation_of_plasmon_and_onset": "in the direction in which the crystal conducts best", "lowest_plasmon_eV": 12.63, "interband_onset_eV": null, "reflectance_percent": {"450 nm": 50, "550 nm": 46, "633 nm": 47, "650 nm": 48}, "permittivity_at_633_nm": {"ε1": 0.53, "ε2": 15}, "dip_in_reflectance": {"wavelength_nm": 560, "reflectance_percent": 46}, "interband_ε2": {"0.5 eV": 94, "0.75 eV": 57, "1 eV": 34, "1.25 eV": 25, "1.5 eV": 19, "2 eV": 15, "3 eV": 14, "5 eV": 7.1}, "colour_CIELAB": {"L*": 74, "a*": 1, "b*": -3, "C*": 3}, "sunlight_absorbed_by_an_opaque_piece_percent": 42, "daylight_through_a_10_nm_film_percent": 29, "width_of_hyperbolic_range_eV": 0.0, "absorption_of_a_small_sphere_in_water_um2_per_um3": {"400 to 700 nm": 16, "700 to 1350 nm": 6.7}, "mean_interband_ε2_from_800_to_2500_nm": 41}, "structure": {"cell": {"a": 17.096, "b": 4.328, "c": 5.55, "beta": 100.72}, "sites": [["Y", "4i", 0.171, 0, 0.8165], ["Y", "4i", 0.3904, 0, 0.7302], ["Pt", "2a", 0, 0, 0], ["Pt", "4i", 0.2306, 0, 0.3371], ["Pt", "4i", 0.4417, 0, 0.2617], ["Cu", "2c", 0, 0, 0.5]], "relaxed_in": "r²SCAN", "starting_structure": "a guess, made by putting other elements into another crystal's structure, and relaxing or resizing it with learned potentials"}, "ground_state": {"method": "r²SCAN", "program": "dft", "energy_above_hull_meV_per_atom": 4, "magnetic_order": "none"}, "notes_on_the_results": {"notes": ["The free electrons' plasma energy is 3.30 eV (3.6 at 14° from c, 3.5 along b and 2.7 at 25° from a). The plasmon is given for light polarised in the direction in which the crystal conducts best. That polarisation's ε₁ first rises through zero at 1.86 eV, but with an ε₂ of 16 that is too damped to count as a plasmon. The lowest zero that is sharp, or has little loss, is the plasmon at 12.63 eV.", "For light polarised in the direction in which the crystal conducts best, the ε₂ of the transitions between bands is already over 1 at 0.3 eV, the lowest energy that is looked at, so no onset is given. A clear window, in which it stays under 1 just above the plasmon, is looked for only where the plasmon lies under 5 eV.", "At 633 nm, by axis, ε is −2.0 + 19i along b, 0.46 + 13i at 27° from a and 3.1 + 13i at 38° from c. Depending on the polarisation, the reflectance runs from 39 to 55%, a contrast of 15 points by the unrounded values.", "The absorption of a small sphere of it in water has no strong, clear peak between 0.5 and 5 eV, but rises to 68 μm² per μm³ by 5 eV. The sphere's plasmon needs ε₁ near −3.5 and a small ε₂.", "From 1.82 eV to 3.94 eV, ε₁ is negative for one polarisation and positive for another, and that is the widest of several such stretches. But to count as hyperbolic it has to be larger in size than ε₂ in both, and no such range is 0.05 eV wide. Within that stretch it comes nearest at 2.72 eV, where ε is −3.9 + 15i along b and 4.6 + 14i nearly perpendicular to the bc plane."]}, "run_times": {"this_property": ["r²SCAN single point with independent-particle optics (10 atoms, 288 k-points, 182 bands, k·p interpolation between the k-points): 4.1 min on 4 vCPUs (AMD EPYC)."]}}